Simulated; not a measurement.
{"formula": "In4Se3", "space_group": "Pnnm", "property": "cell", "units": {"volume": "Å³ per atom", "a": "Å", "b": "Å", "c": "Å"}, "notes": ["A calculated cell leaves out zero-point and thermal expansion, unless its method names them.", "The starting structure is a calculated one from the Materials Project, with 28 atoms in the primitive cell.", "A method without structure_from relaxed the crystal itself. Its time sums all of its runs on this crystal, with any search of magnetic orders. A method with structure_from starts from that ground state, whose runs its time leaves out, and so does one with relaxed_again_from, which then relaxes the crystal by its own method. Runs on elements and free atoms, which many crystals share, are mostly left out too. Machines differ, so like runs' times can differ severalfold. K-points are counted before symmetry."], "calculated": {"the local density approximation": [{"method": "LDA", "program": "our DFT code", "values": {"volume": 26.03, "a": 12.104, "b": 14.751, "c": 4.082}, "vCPU_hours": 1.0, "longest_run": "Our DFT code, LDA relaxation (28 atoms, 24 k-points, 9 steps): 91 s on 16 vCPUs (AMD EPYC)"}], "GGAs": [{"method": "AM05", "program": "VASP 6.6.1", "values": {"volume": 27.47, "a": 12.294, "b": 15.166, "c": 4.126}}, {"method": "BLYP", "program": "our DFT code", "caution": "Some of these results are doubtful; see the notes after them.", "values": {"volume": 33.89, "a": 13.039, "b": 17.144, "c": 4.245}, "vCPU_hours": 0.59, "longest_run": "Our DFT code, BLYP single point (28 atoms, 12 k-points, spin-polarised): 49 s on 4 vCPUs (AMD EPYC)", "notes_on_the_results": {"notes": ["Its relaxation moved far from the starting structure, so its bonding may differ from the real crystal's."]}}, {"method": "PBE", "program": "our DFT code", "values": {"volume": 29.37, "a": 12.556, "b": 15.687, "c": 4.175}, "vCPU_hours": 0.89, "longest_run": "Our DFT code, PBE single point with band energies (28 atoms, 32 k-points, bands at 70 k-points): 62 s on 16 vCPUs (AMD EPYC)"}, {"method": "PBEsol", "program": "our DFT code", "values": {"volume": 27.02, "a": 12.247, "b": 15.006, "c": 4.117}, "vCPU_hours": 0.98, "longest_run": "Our DFT code, PBEsol single point with band energies (28 atoms, 32 k-points, bands at 14 k-points): 59 s on 16 vCPUs (Intel Xeon)"}, {"method": "revPBE", "program": "our DFT code", "values": {"volume": 31.13, "a": 12.746, "b": 16.326, "c": 4.189}, "vCPU_hours": 0.7, "longest_run": "Our DFT code, revPBE relaxation (28 atoms, 24 k-points, 11 steps): 51 s on 16 vCPUs (AMD EPYC)"}, {"method": "RPBE", "program": "our DFT code", "values": {"volume": 32.25, "a": 12.84, "b": 16.789, "c": 4.189}, "vCPU_hours": 0.96, "longest_run": "Our DFT code, RPBE relaxation (28 atoms, 24 k-points, 12 steps): 2.2 min on 16 vCPUs (AMD EPYC)"}], "GGAs with dispersion forces": [{"method": "BEEF-vdW", "program": "VASP 6.6.1", "values": {"volume": 30.6, "a": 12.725, "b": 16.068, "c": 4.191}}, {"method": "optB86b-vdW", "program": "VASP 6.6.1", "values": {"volume": 27.94, "a": 12.381, "b": 15.251, "c": 4.143}}, {"method": "optB88-vdW", "program": "VASP 6.6.1", "values": {"volume": 28.84, "a": 12.505, "b": 15.501, "c": 4.166}}, {"method": "PBE+D3", "program": "our DFT code", "values": {"volume": 27.53, "a": 12.328, "b": 15.145, "c": 4.129}, "vCPU_hours": 0.97, "longest_run": "Our DFT code, PBE+D3 single point (28 atoms, 12 k-points, spin-polarised): 49 s on 4 vCPUs (AMD EPYC)"}, {"method": "rev-vdW-DF2", "program": "VASP 6.6.1", "values": {"volume": 28.17, "a": 12.414, "b": 15.318, "c": 4.148}}, {"method": "revPBE+D3", "program": "our DFT code", "values": {"volume": 27.13, "a": 12.284, "b": 15.021, "c": 4.117}, "vCPU_hours": 0.97, "longest_run": "Our DFT code, revPBE+D3 single point (28 atoms, 12 k-points, spin-polarised): 49 s on 4 vCPUs (AMD EPYC)"}, {"method": "rVV10", "program": "VASP 6.6.1", "values": {"volume": 29.48, "a": 12.591, "b": 15.584, "c": 4.206}}, {"method": "vdW-DF-cx", "program": "VASP 6.6.1", "values": {"volume": 27.23, "a": 12.281, "b": 15.042, "c": 4.128}}, {"method": "vdW-DF2", "program": "VASP 6.6.1", "values": {"volume": 33.09, "a": 13.056, "b": 16.484, "c": 4.305}}, {"method": "vdW-DF3-opt2", "program": "VASP 6.6.1", "values": {"volume": 27.97, "a": 12.388, "b": 15.262, "c": 4.142}}], "meta-GGAs": [{"method": "LAK", "program": "VASP 6.6.1", "values": {"volume": 31.82, "a": 12.858, "b": 16.637, "c": 4.164}}, {"method": "MS2", "program": "VASP 6.6.1", "values": {"volume": 27.52, "a": 12.315, "b": 15.152, "c": 4.13}}, {"method": "revTPSS", "program": "VASP 6.6.1", "values": {"volume": 27.29, "a": 12.281, "b": 15.044, "c": 4.136}}, {"method": "r²SCAN", "program": "our DFT code", "values": {"volume": 28.61, "a": 12.475, "b": 15.627, "c": 4.109}, "vCPU_hours": 0.4, "longest_run": "Our DFT code, r²SCAN relaxation (28 atoms, 60 k-points, 2 steps): 97 s on 4 vCPUs (Intel Xeon Platinum 8375C)"}, {"method": "r²SCAN", "program": "VASP 6.6.1", "values": {"volume": 28.57, "a": 12.478, "b": 15.613, "c": 4.106}}, {"method": "r²SCAN+D3", "program": "our DFT code", "values": {"volume": 27.77, "a": 12.374, "b": 15.327, "c": 4.099}, "vCPU_hours": 0.85, "longest_run": "Our DFT code, r²SCAN+D3 single point with band energies (28 atoms, 32 k-points, bands at 70 k-points): 52 s on 16 vCPUs (AMD EPYC)"}, {"method": "r²SCAN+D4", "program": "our DFT code", "values": {"volume": 28.56, "a": 12.415, "b": 15.744, "c": 4.091}, "vCPU_hours": 0.75, "longest_run": "Our DFT code, r²SCAN+D4 single point with band energies (28 atoms, 32 k-points, bands at 70 k-points): 68 s on 16 vCPUs (AMD EPYC)"}, {"method": "r²SCAN+rVV10", "program": "our DFT code", "values": {"volume": 27.7, "a": 12.369, "b": 15.302, "c": 4.099}, "vCPU_hours": 0.73, "longest_run": "Our DFT code, r²SCAN+rVV10 single point with band energies (28 atoms, 32 k-points, bands at 70 k-points): 41 s on 16 vCPUs (AMD EPYC)"}, {"method": "SCAN", "program": "VASP 6.6.1", "values": {"volume": 28.46, "a": 12.434, "b": 15.645, "c": 4.096}}], "hybrid functionals": [{"method": "B3LYP", "program": "our DFT code", "caution": "Some of these results are doubtful; see the notes after them.", "values": {"volume": 32.46, "a": 12.808, "b": 17.054, "c": 4.161}, "vCPU_hours": 4.7, "longest_run": "Our DFT code, B3LYP relaxation (28 atoms, 12 k-points, 10 steps): 3.7 min on 32 vCPUs (AMD EPYC)", "notes_on_the_results": {"notes": ["Its relaxation moved far from the starting structure, so its bonding may differ from the real crystal's."]}}, {"method": "HSE06", "program": "our DFT code", "values": {"volume": 28.86, "a": 12.476, "b": 15.791, "c": 4.102}, "vCPU_hours": 2.5, "longest_run": "Our DFT code, HSE06 relaxation (28 atoms, 12 k-points, 8 steps): 2.5 min on 32 vCPUs (AMD EPYC)"}, {"method": "HSE06+D3", "program": "our DFT code", "values": {"volume": 26.46, "a": 12.188, "b": 14.928, "c": 4.072}, "vCPU_hours": 4.6, "longest_run": "Our DFT code, HSE06+D3 relaxation (28 atoms, 12 k-points, 7 steps): 3.4 min on 32 vCPUs (Intel Xeon)"}, {"method": "HSEsol", "program": "our DFT code", "values": {"volume": 27.25, "a": 12.284, "b": 15.239, "c": 4.075}, "vCPU_hours": 25, "longest_run": "Our DFT code, HSEsol relaxation (28 atoms, 12 k-points, 8 steps): 38 min on 32 vCPUs (Intel Xeon)"}, {"method": "PBE0", "program": "our DFT code", "values": {"volume": 28.83, "a": 12.462, "b": 15.837, "c": 4.091}, "vCPU_hours": 4.1, "longest_run": "Our DFT code, PBE0 relaxation (28 atoms, 12 k-points, 9 steps): 5.0 min on 32 vCPUs (Intel Xeon)"}, {"method": "r²SCAN0", "program": "our DFT code", "values": {"volume": 28.57, "a": 12.444, "b": 15.82, "c": 4.064}, "vCPU_hours": 3.3, "longest_run": "Our DFT code, r²SCAN0 relaxation (28 atoms, 12 k-points, 8 steps): 3.5 min on 32 vCPUs (AMD EPYC)"}, {"method": "r²SCANh", "program": "our DFT code", "values": {"volume": 28.66, "a": 12.471, "b": 15.739, "c": 4.089}, "vCPU_hours": 5.8, "longest_run": "Our DFT code, r²SCANh relaxation (28 atoms, 12 k-points, 9 steps): 8.6 min on 32 vCPUs (Intel Xeon)"}]}, "without_a_value": [{"methods": ["OFR2 in VASP"], "why": "Our set-up doesn't run it."}]}